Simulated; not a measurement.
{"formula": "Cs2HfF6", "space_group": "P-3m1", "property": "the optical frequencies, with the atoms that move in each", "method": {"name": "lattice dynamics at Γ, starting from the crystal as relaxed in r²SCANh", "program": "our DFT code", "run_in": "r²SCANh", "as_run": ["Our DFT code calculated the vibrations at Γ by perturbation theory in r²SCANh, for the relaxed crystal."], "in_general": "The harmonic frequencies at the zone centre of the primitive cell are calculated in the ground state's own method and magnetic order, for a metal or an insulator. They leave out the longitudinal shift, anharmonicity and the rest of the zone, so they can't show that a crystal is stable. Against 15 or more crystals' measurements, r²SCAN's and HSE06's highest frequency was typically 2 or 3% off, more if soft. Our DFT code gives the force constants, or VASP the forces on displaced atoms, from which our own scripts take them. The scripts impose the crystal's symmetry and the acoustic sum rule, and find the modes."}, "notes": ["Our DFT code calculated the vibrations at Γ by perturbation theory in r²SCANh, for the relaxed crystal."], "values": {"lowest_optical_vibration_at_Γ_in_cm⁻¹": 56, "highest_vibration_at_Γ_without_the_longitudinal_shift_in_cm⁻¹": 587}, "structure": {"cell": {"a": 6.377, "c": 4.98}, "sites": [["Cs", "2d", "1/3", "2/3", 0.305], ["Hf", "1a", 0, 0, 0], ["F", "6i", 0.1513, 0.8487, 0.7785]], "relaxed_in": "r²SCANh", "starting_structure": "a measured one from the Crystallography Open Database"}, "notes_on_the_results": {"notes": ["Optical vibrations at Γ in cm⁻¹, each with the element that has the largest share of its kinetic energy: 56 (100% Cs), 66 (52% Cs), 67 (×2, 64% Cs), 71 (100% F), 76 (×2, 64% F), 79 (×2, 52% Cs), 137 (×2, 100% F), 155 (100% F), 163 (75% F), 200 (×2, 72% F), 235 (×2, 100% F), 246 (100% F), 468 (86% F), 475 (×2, 84% F), 482 (×2, 100% F), 587 (100% F). In a polar crystal these are the transverse frequencies.", "Each element's frequency in cm⁻¹, if one of its atoms moved in every primitive cell, all in step, with the other atoms held, as a root mean square over sites and directions: Cs 61, Hf 213 and F 308. The root mean square of all the frequencies at Γ, with the three acoustic ones as zero, is 263 cm⁻¹."]}, "run_times": {"this_calculation": ["Our DFT code, r²SCANh DFPT Γ-point phonons with their ground state (9 atoms, 60 k-points): 7.2 min on 16 vCPUs (AMD EPYC)."]}}